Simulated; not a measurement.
{"title": "Diffusion of Ge through MoP, by P vacancies", "series": ["Ge in conducting borides, oxides and phosphides, on a non-metal's site", "Guests in MoP, on the P site"], "method": "Plane-wave PAW DFT in our DFT code, in a neutral periodic cell of the ideal crystal, of fixed size, at 0 K, with no zero-point energy or spin–orbit coupling. The learned potential PET-OMat-S 1.0 proposed starting structures, and gives none of the values. r²SCAN relaxed them with quicker settings: a 2×2×2 k-mesh, a smearing of 0.2 eV, coarser grids, larger cores for a host's late metals, and plane waves that fade out around 390 eV. r²SCAN's energies are single points at those structures, on a 5×5×5 mesh (interpolated from a coarser one) with that cutoff at 450 eV and a search for lower electronic and magnetic states, and are extrapolated from a smearing of 0.1 eV to none. PBEsol, RPBE and optB86b-vdW gave single points on the coarse mesh, with spin only where r²SCAN has moments and with those structures stretched to each one's own lattice, and take r²SCAN's correction for the mesh.", "search": "The potential found 17 forms and tried 71 paths between them. r²SCAN then made 17 relaxations, screened the saddles that could matter by single points, and made 8 climbing-image elastic bands, from bent starts. No saddle's vibrations were calculated. The search allows one vacancy, within 5.8 Å of the guest, and at most one host atom on a wrong site, so it leaves out clusters of vacancies. This is diffusion through the perfect lattice, while in a real film grain boundaries are often much faster.", "definitions": "The migration barrier is the highest saddle of the lowest path found on which the guest can travel without end, over the defect's lowest form. The pair has to travel as a whole, so the vacancy must also get round the guest, or leave it and come back. A binding energy is positive where the two attract. The activation energies are the highest saddle over the lone guest on its site, with and without the cost of making the vacancy, and hold at low temperature while few guests are paired. But where a vacancy costs less than the binding energy, most guests on these sites are paired in equilibrium, so the one with equilibrium vacancies counts from the pair, and equals the migration barrier. Clusters aren't allowed for. A guest that prefers another sort of site has to pay that difference too. A removed host atom goes to a reservoir at either of two limits. Each is where the host meets that pure element (body-centred cubic Mo; black P) or, if that comes first, where the other element's vacancies cost nothing. Each method has its own limits, which are named as in r²SCAN. These are outer bounds, which ignore antisites, the host's other compounds and any that the guest would form. A relaxation volume is by how much the defect would swell the crystal at a fixed shape (which the bulk modulus also assumes), and directions are on the conventional cell's three axes.", "known_errors": "Against measurements, the main method's activation energies with equilibrium vacancies, taken at a pure element's chemical potential or midway between the two and not at these records' narrower limits, were 51% off on average (2.25 eV, and at worst 101% too high, for Mo in MoSi₂) for 10 cases in TiC, ZrC, NbC, NiAl, MoSi₂, TiSi₂, CoSi₂ and TiN, and 9 were too high. That misses our mark for the values. The other functionals erred alike. The cell's size and the search's limits explain a part. The rest, which wasn't tested, is probably that real samples are off stoichiometry, and diffuse by clusters of defects or along boundaries. So diffusion in a real film may be many decades faster. The barrier wasn't checked apart from the other terms. In tests, a final mesh 1.6 times as dense moved 9 barriers by 0.01 eV on average (0.4% of their size, and 0.03 eV at most), and 21 vacancies' formation energies by 0.03 eV on average (1.4% of their size, and 0.13 eV at most). Cells of twice the size moved 14 barriers by 0.09 eV on average (3.0% of their size, and 0.39 eV at most), and 12 vacancies' formation energies by 0.07 eV on average (2.3% of their size, and 0.29 eV at most). VASP in our DFT code's place moved 7 barriers by 0.01 eV on average (0.3% of their size, and 0.02 eV at most), and 4 vacancies' formation energies by 0.01 eV on average (0.3% of their size, and 0.02 eV at most). The search can miss a lower path or form. Of 53 routes that a test searched again, twice as hard and with other potentials, 4 ended with a saddle or a resting form over 0.1 eV lower, and 2 with one that much higher, by up to 23% of the barrier. Binding energies are less sure in proportion. The denser mesh moved 7 of them by 0.03 eV on average (9% of their size, and 0.06 eV at most), and the larger cells moved 10 by 0.04 eV (10%, and 0.14 eV at most).", "host": {"name": "MoP", "structure": "WC type", "space_group": "P-6m2 (187)", "r²SCAN lattice constants, Å": [3.236, 3.236, 3.181], "r²SCAN bulk modulus, GPa": 233, "supercell": "128 sites, at least 12.73 Å from their images", "formation energy, eV per atom": {"r²SCAN": -0.71, "PBEsol": -0.76, "RPBE": -0.63, "optB86b-vdW": -0.69}, "r²SCAN mean Bader charges, e": {"Mo": 0.81, "P": -0.81}, "r²SCAN chemical potentials, in eV from the pure elements'": {"Mo-rich": {"Mo": 0.0, "P": -1.41}, "P-rich": {"Mo": -1.41, "P": 0.0}}}, "values": {"migration barrier, eV": {"r²SCAN": 1.93, "PBEsol": 1.89, "RPBE": 1.8, "optB86b-vdW": 1.9}, "vacancy's formation energy, eV": {"against pure P": {"r²SCAN": 3.21, "PBEsol": 3.21, "RPBE": 2.8, "optB86b-vdW": 3.13}, "Mo-rich": {"r²SCAN": 1.79, "PBEsol": 1.69, "RPBE": 1.54, "optB86b-vdW": 1.76}, "P-rich": {"r²SCAN": 3.21, "PBEsol": 3.21, "RPBE": 2.8, "optB86b-vdW": 3.13}}, "activation energy with equilibrium vacancies, eV": {"Mo-rich": {"r²SCAN": 3.71, "PBEsol": 3.57, "RPBE": 3.33, "optB86b-vdW": 3.64}, "P-rich": {"r²SCAN": 5.13, "PBEsol": 5.09, "RPBE": 4.58, "optB86b-vdW": 5.01}}, "binding energy of the lowest pair, eV": {"r²SCAN": 0.01, "PBEsol": 0.01, "RPBE": 0.01, "optB86b-vdW": 0.01}, "activation energy at a fixed concentration of vacancies, eV": {"r²SCAN": 1.92, "PBEsol": 1.88, "RPBE": 1.79, "optB86b-vdW": 1.88}, "r²SCAN binding energy of a pair 5.6 Å apart, eV": 0.01, "the path's highest hop that moves the guest": {"in which": "the guest moves 3.1 Å", "its top over the lowest pair, eV": {"r²SCAN": 1.8, "PBEsol": 1.8, "RPBE": 1.7, "optB86b-vdW": 1.79}}, "directions": "That barrier is for travel within the (0 0 1) plane or any equivalent. A vacancy that goes further than 5.8 Å from the guest wasn't tried, and might open more directions at that barrier.", "migration barrier in all three dimensions (an upper bound), eV": {"r²SCAN": 4.07, "PBEsol": 4.37, "RPBE": 3.86, "optB86b-vdW": 4.12}, "agreement": "r²SCAN, PBEsol, RPBE and optB86b-vdW put the migration barrier from 1.80 to 1.93 eV, a spread of 7% of r²SCAN's value."}, "rates": {"about": "Each is log₁₀ of a rate in s⁻¹, as ν exp(−E/kT) with that functional's energy. ν is 10 THz, the frequency in a sine-shaped well of the limiting hop's r²SCAN height, length and mass. That leaves out the entropy and the number of equivalent hops, which can add two or more decades, and an error of 0.1 eV is 0.75 decades at 400 °C.", "one pair's passages over the highest saddle": {"100 °C": {"r²SCAN": -13.1, "PBEsol": -12.6, "RPBE": -11.3, "optB86b-vdW": -12.6}, "400 °C": {"r²SCAN": -1.5, "PBEsol": -1.2, "RPBE": -0.5, "optB86b-vdW": -1.2}, "800 °C": {"r²SCAN": 3.9, "PBEsol": 4.1, "RPBE": 4.6, "optB86b-vdW": 4.1}}}, "the lowest form, in r²SCAN": {"form": "The guest is on a site of P, 0.02 Å from its centre. Empty site: P (5.6 Å from the guest).", "guest's nearest atoms' distances, Å": {"Mo": [2.52, 2.52, 2.52, 2.52, 2.52, 2.52], "P": [3.15, 3.15, 3.23, 3.24, 3.26, 3.26, 3.26, 3.26]}, "guest's Bader charge, e": -0.35, "guest's Bader volume, Å³": 15.2, "guest's moment, μB": 0.0, "relaxation volume, Å³": -2.3, "atoms around the guest (x y z from it, Å)": "Mo -1.68 0.95 1.62; Mo -1.68 0.95 -1.62; Mo -0.02 -1.93 1.62; Mo 1.67 0.97 1.62; Mo -0.02 -1.93 -1.62; Mo 1.67 0.97 -1.62; P -0.01 0.00 3.15; P -0.01 0.00 -3.15; P 1.60 -2.81 0.00; P -1.64 2.79 0.00; P 3.26 0.05 0.00; P 1.67 2.80 0.00; P -3.26 0.00 0.00; P -1.63 -2.83 0.00"}, "the highest saddle, in r²SCAN": {"on a hop in which": "an atom of P moves 1.67 Å", "that atom's nearest atoms' distances, Å": {"Mo": [2.29, 2.29, 2.38, 2.38, 2.91, 2.91], "P": [2.46]}, "guest's nearest atoms' distances, Å": {"Mo": [2.51, 2.51, 2.53, 2.53, 2.55, 2.55], "P": [3.12, 3.14, 3.14, 3.21]}, "guest's Bader charge, e": -0.38, "guest's Bader volume, Å³": 15.7, "guest's moment, μB": 0.0, "relaxation volume, Å³": 0.0, "atoms around the guest (x y z from it, Å)": "Mo 1.67 0.93 -1.64; Mo 1.67 0.93 1.64; Mo -1.72 0.91 -1.62; Mo -1.72 0.91 1.62; Mo -0.07 -1.98 -1.61; Mo -0.07 -1.98 1.61; P 3.12 -0.16 0.00; P -0.04 -0.05 -3.14; P -0.04 -0.05 3.14; P -1.64 2.75 0.00; P 1.53 -2.90 0.00; P -3.30 -0.05 0.00; P -1.69 -2.87 0.00"}, "path": {"about": "Energies here are r²SCAN's with the quicker settings, over form A, which is the lowest with the final ones. These hops can be repeated without end, and each round advances the guest by 2.8 Å along [1 2 0] on average.", "forms": {"A": {"energy, eV": 0.0, "form": "The guest is on a site of P, 0.02 Å from its centre. Empty site: P (5.6 Å from the guest)."}, "B": {"energy, eV": 1.7, "form": "The guest is on a site of P, 0.07 Å from its centre. Empty or shared sites: P (3.2 Å from the guest), P (5.5 Å from the guest). An atom of P (3.8 Å from the guest) lies off the sites, 2.3 Å from an atom of P."}, "C": {"energy, eV": 0.05, "form": "The guest is on a site of P, 0.07 Å from its centre. Empty site: P (3.2 Å from the guest)."}, "D": {"energy, eV": 1.63, "form": "The guest is on a site of P, 0.23 Å from its centre. Empty or shared sites: P (3.4 Å from the guest), P (3.4 Å from the guest). An atom of P (2.4 Å from the guest) lies off the sites, 2.31 Å from an atom of Mo."}}, "hops": [{"from": "A", "to": "B", "in which": "an atom of P moves 1.72 Å", "top, eV": 1.92}, {"from": "B", "to": "C", "in which": "an atom of P moves 1.67 Å", "top, eV": 1.9}, {"from": "C", "to": "D", "in which": "an atom of P moves 1.7 Å", "top, eV": 1.85}, {"from": "D", "to": "C", "in which": "an atom of P moves 1.7 Å", "top, eV": 1.85}, {"from": "C", "to": "C", "in which": "the guest moves 3.1 Å", "top, eV": 1.76}, {"from": "C", "to": "B", "in which": "an atom of P moves 1.67 Å", "top, eV": 1.9}, {"from": "B", "to": "A", "in which": "an atom of P moves 1.72 Å", "top, eV": 1.92}]}, "run_times": ["r²SCAN relaxation of the perfect supercell, in our DFT code (128 atoms): 72 s on 16 vCPUs (AMD EPYC).", "r²SCAN single points at the full cutoff, on the fine mesh with a search for lower electronic states, and on the coarse mesh, in our DFT code (128 atoms): 1,116 s on 16 vCPUs (Intel Xeon).", "single points in PBEsol, RPBE, optB86b-vdW, in our DFT code, 2 runs (127 to 128 atoms): 131 to 181 s each on 8 vCPUs (AMD EPYC).", "relaxations of a reference crystal or molecule in each functional, in our DFT code, 8 runs (1 to 8 atoms): 5 to 62 s each on 8 vCPUs (AMD EPYC).", "a search for forms and paths with the learned potential PET-OMat-S 1.0, which only proposes structures (127 atoms): 676 s on 8 vCPUs (AMD EPYC).", "a stretch of the search for the lowest path, which is many r²SCAN relaxations and elastic bands, in our DFT code (127 atoms): 216 s on one H100.", "r²SCAN single points at the full cutoff, on the fine mesh with a search for lower electronic states, and on the coarse mesh, in our DFT code, 9 runs (127 to 128 atoms): 35 to 47 s each on one H100.", "single points in PBEsol, RPBE, optB86b-vdW, in our DFT code, 2 runs (127 to 128 atoms): 13 to 49 s each on one H100.", "a search for single sites' forms with the learned potential PET-OMat-S 1.0, which only proposes structures, 2 runs (127 to 128 atoms): 72 to 295 s each on 4 vCPUs (AMD EPYC).", "r²SCAN relaxations of one site, in our DFT code, 2 runs (127 to 128 atoms): 124 to 143 s each on 8 vCPUs (AMD EPYC, AMD EPYC 9755).", "r²SCAN single points at the full cutoff, on the fine mesh with a search for lower electronic states, and on the coarse mesh, in our DFT code (127 atoms): 394 s on 32 vCPUs (AMD EPYC)."]}